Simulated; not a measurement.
{"formula": "Pd5InSe", "space_group": "P4/mmm", "property": "vacancy", "of": {"defect": "In vacancy", "ends_as": "Pd on In's site, 4.9 Å from a vacancy of Pd", "charge": 0}, "method": {"name": "r²SCAN supercell, relaxed in a fixed cell", "program": "dft", "known_error": "In 25 pure metals the vacancy's energy was 0.3 eV from the measured one on average and up to 1.1 eV off; no alloy or metallic compound was checked, and of magnetic compounds only two oxides, whose O vacancies were 0.3 and 0.9 eV too high."}, "notes": ["It is in a supercell of 56 atoms that repeats every 10.7 Å.", "In the compound the chemical potential of In is at most its element's, and wherever it is lower, the vacancy costs less by as much."], "caution": "Some of these results are doubtful; see the notes after them.", "values": {"formation_energy_with_its_atom_put_in_its_element_eV": 2.63, "the_same_with_no_atom_moved_eV": 2.95, "element_as": "tetragonal In (space group I4/mmm)", "change_of_net_moment_muB": 0.0}, "structure": {"cell": {"a": 4.048, "c": 7.064}, "sites": [["Pd", "1a", 0, 0, 0], ["Pd", "4i", 0, 0.5, 0.2788], ["In", "1c", 0.5, 0.5, 0], ["Se", "1b", 0, 0, 0.5]], "relaxed_in": "r²SCAN", "starting_structure": "a calculated one from the Materials Project"}, "ground_state": {"method": "r²SCAN", "program": "dft", "energy_above_hull_meV_per_atom": 1, "magnetic_order": "none"}, "notes_on_the_results": {"notes": ["The energy with no atom moved is rough, since it adds the gain by relaxing as found on the relaxation's coarser k-points.", "Relaxing moves the nearest atoms: 12 Pd by 0.01 Å inwards on average. One Pd atom moves into the empty site and leaves its own, so the defect is an antisite, 4.9 Å from a vacancy of Pd. The distances that shorten by 0.4 Å or more, to under 3.6 Å, are 2 Pd–Pd from 6.39 to 2.83 Å, 2 Pd–Pd from 4.90 to 2.83 Å, 1 Pd–Pd from 6.95 to 2.81 Å, 2 Pd–Pd from 7.54 to 2.84 Å, 2 Pd–Pd from 5.69 to 2.82 Å and 1 Pd–Pd from 4.05 to 2.82 Å.", "The final run's finer k-points lowered the vacancy's energy by 0.13 eV, which is included. A learned potential (PET-OMat) gave DFT its first guess, and found no other low minimum by pushing the atoms around this vacancy. The potential also relaxed nearby atoms of other elements into the empty site. Only its lowest result was a further starting structure for DFT, with one Pd moved in from 4.9 Å away, though the nearest Pd lies at 2.8 Å. That led to the lowest form. No run began with a new bond between the anions around the site that the Pd left, which might lower the form with the moved Pd. A form with the site still empty could persist behind a barrier, which wasn't calculated. Such a search can miss a still lower form. Also relaxed: the same site from its first guess, 0.21 eV higher (its largest move is Pd's 0.07 Å)."]}, "run_times": {"this_property": ["The learned potential PET-OMat, relaxations of a supercell with a vacancy (55 atoms, 1 defect position): 41 s on 16 vCPUs (AMD EPYC).", "r²SCAN relaxation in a fixed cell (55 atoms, 16 k-points, 3 steps): 22 s on 16 vCPUs (AMD EPYC).", "r²SCAN single point, 3 runs (55 atoms): from 31 s (16 k-points, spin-polarised) to 64 s (144 k-points) on 16 vCPUs (AMD EPYC), summing to 2.2 min.", "r²SCAN single point, 3 runs: from 7 s (7 atoms, 128 k-points) to 31 s (55 atoms, 16 k-points) on 4 vCPUs (AMD EPYC), summing to 56 s.", "r²SCAN relaxation in a fixed cell, 2 runs (16 k-points, 4 steps): 90 s (56 atoms) and 2.6 min (55 atoms) on 16 vCPUs (Intel Xeon).", "r²SCAN single point, 2 runs (55 atoms, 16 k-points, spin-polarised): 7.2 to 11 min each on 4 vCPUs (Intel Xeon).", "r²SCAN single point (55 atoms, 144 k-points): 5.0 min on 16 vCPUs (Intel Xeon).", "Together these used 4.6 vCPU-hours.", "Its runs, timed or not, include those on the perfect crystal, but not any shared ones behind its element's energy.", "Besides those, the learned potential PET-OMat, relaxations with an atom of another element moved into the empty site: 10 min on 16 vCPUs (AMD EPYC), for 64 vacancies at once."]}}